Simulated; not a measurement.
{"formula": "C17H18ClNO", "space_group": "P-1", "property": "effective masses", "method": {"name": "r²SCAN+rVV10 without spin–orbit coupling or phonons, as the bare bands' conductivity masses, averaged over each edge's carriers at 300 K", "program": "The DFT code and BoltzTraP2 26.3.1"}, "notes": ["A carrier's mass is the harmonic mean over directions.", "The distance to the next band is the least at one k-point, among the states within 0.1 eV of the edge.", "A density-of-states mass gives the effective density of states at 300 K, and can lie under the conductivity mass where a band isn't parabolic.", "Values are capped at 50 mₑ. A heavier mass is only rough, and the interpolation's noise can make it far too light.", "Coordinates of k are in the reciprocal axes of the conventional cell.", "The remaining notes are on the crystal's structure and ground state.", "In a crystal of molecules, the gap in r²SCAN+rVV10 was typically 35 to 45% narrower than by G₀W₀ in our tests."], "values": {"electron_mass_mₑ": 12, "electron_masses_by_direction_mₑ": {"at 14° from c": 6.3, "at 12° from the normal to the bc plane": 20, "at 18° from b": 30}, "electron_density_of_states_mass_mₑ": 10, "effective_density_of_conduction_states_at_300_K_per_cm3": 8e+20, "conduction_bottom_at": "near k = (−0.2, 0.08, 0.13)", "distance_to_the_next_conduction_band_eV": 0.0, "hole_mass_mₑ": 12, "hole_masses_by_direction_mₑ": {"along c": 4.1, "at 6° from b": "over 50", "normal to the bc plane": "over 50"}, "hole_density_of_states_mass_mₑ": 11, "effective_density_of_valence_states_at_300_K_per_cm3": 9.1e+20, "valence_top_at": "zone-boundary point k = (0.5, 0.5, 0.5)", "distance_to_the_next_valence_band_eV": 0.17}, "structure": {"cell": {"a": 8.159, "b": 8.998, "c": 10.036, "alpha": 83.77, "beta": 89.72, "gamma": 75.25}, "sites": [["C", "2i", 0.0176, 0.2508, 0.0333], ["C", "2i", 0.0112, 0.0782, 0.2355], ["C", "2i", 0.0845, 0.1139, 0.1152], ["C", "2i", 0.1344, 0.8189, 0.7262], ["C", "2i", 0.1284, 0.6474, 0.9278], ["C", "2i", 0.1739, 0.2255, 0.4892], ["C", "2i", 0.2045, 0.6833, 0.8086], ["C", "2i", 0.2391, 0.4278, 0.6188], ["C", "2i", 0.2992, 0.2582, 0.5874], ["C", "2i", 0.3094, 0.1488, 0.7166], ["C", "2i", 0.3617, 0.5229, 0.2377], ["C", "2i", 0.377, 0.4702, 0.6894], ["C", "2i", 0.3901, 0.7206, 0.4018], ["C", "2i", 0.4508, 0.598, 0.3193], ["C", "2i", 0.4614, 0.2977, 0.0903], ["C", "2i", 0.4746, 0.2319, 0.5231], ["C", "2i", 0.48, 0.412, 0.1813], ["H", "2i", 0.0467, 0.2452, 0.5302], ["H", "2i", 0.0772, 0.276, 0.9398], ["H", "2i", 0.0681, -0.028, 0.2984], ["H", "2i", 0.1242, 0.4435, 0.6785], ["H", "2i", 0.1918, 0.8426, 0.6312], ["H", "2i", 0.167, 0.2991, 0.3941], ["H", "2i", 0.183, 0.1563, 0.7563], ["H", "2i", 0.2127, 0.1051, 0.4675], ["H", "2i", 0.1852, 0.5413, 0.9906], ["H", "2i", 0.2038, 0.5047, 0.525], ["H", "2i", 0.226, 0.548, 0.224], ["H", "2i", 0.3278, 0.3011, 0.0788], ["H", "2i", 0.3622, 0.029, 0.6969], ["H", "2i", 0.3891, 0.1737, 0.7939], ["H", "2i", 0.4605, 0.2984, 0.4235], ["H", "2i", 0.4725, 0.8201, 0.8696], ["H", "2i", 0.4765, 0.8897, 0.4926], ["H", "2i", 0.512, 0.3203, -0.009], ["O", "2i", 0.2384, 0.7812, 0.416], ["N", "2i", 0.3599, 0.5822, 0.7732], ["Cl", "2i", 0.2643, 0.9836, 0.0659]], "relaxed_in": "r²SCAN+rVV10", "starting_structure": "a measured one from the Crystallography Open Database"}, "ground_state": {"method": "r²SCAN+rVV10", "program": "dft", "energy_above_hull_meV_per_atom": 179, "magnetic_order": "none"}, "notes_on_the_results": {"notes": ["Holes, whose edge lies at the zone-boundary point k = (0.5, 0.5, 0.5): 4.10 mₑ along c, 130 at 6° from b and 1400 normal to the bc plane, with a harmonic mean of 11.9. Their density-of-states mass, with all bands and valleys, is 11.0 mₑ. At the edge's own wavevector, the next band lies 0.35 eV lower. Among the states within 0.1 eV of the edge, that vertical distance falls to about 0.17 eV.", "The remaining notes are on the crystal's structure and ground state.", "Its volume ends 7% smaller and its cell's c ends 7% shorter than in the measured structure from which it began. The calculation leaves out thermal and zero-point expansion."], "on_the_method": {"known_error": "We have no test on crystals of molecules or on bands as narrow as its electrons' and holes', whose masses depend strongly on the functional, and whose real carriers often hop as small polarons."}}, "run_times": {"this_property": ["r²SCAN+rVV10 single point with band energies, 6 runs (76 atoms, 18 k-points): from 10 s (bands at 1 k-point) to 2.1 min (bands at 320 k-points) on 16 vCPUs, summing to 5.4 min.", "BoltzTraP2, band interpolation and Boltzmann transport (76 atoms, 9 bands, 493 irreducible k-points): 4 s on 4 vCPUs (Intel Xeon).", "Together these used 86 vCPU-minutes."]}}